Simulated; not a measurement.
{"formula": "BaCd(SO4)2", "space_group": "C2/m", "property": "refractive index and optical absorption", "method": {"name": "r²SCAN by independent particles, moved to HSE06's gap, without excitons, local fields, phonons or spin–orbit coupling", "program": "dft", "known_error": "In our tests on 54 crystals with direct gaps over 1.2 eV, it missed the refractive index measured below the gap by 3% on average, while Abbe numbers were about a quarter too high, and absorption near the edge was often only half the measured."}, "notes": ["The onsets share the error of HSE06's gap. In our tests on 19 crystals other than halides to which it gave over 6 eV, HSE06 missed the measured gap, mostly an edge of absorption, by 0.65 eV on average, and was usually too narrow.", "The remaining notes are on the crystal's structure and ground state.", "The gap in r²SCAN is typically 20 to 30% too narrow, by our tests."], "structure": {"cell": {"a": 8.336, "b": 5.366, "c": 8.118, "beta": 94.35}, "sites": [["Ba", "2a", 0, 0, 0], ["Cd", "2c", 0, 0, 0.5], ["S", "4i", 0.3812, 0, 0.7235], ["O", "4i", 0.2619, 0, 0.5827], ["O", "4i", 0.3116, 0, 0.8867], ["O", "8j", 0.0155, 0.2739, 0.2836]], "relaxed_in": "r²SCAN", "starting_structure": "a calculated one from the Alexandria database"}, "values": {"refractive_index_at_long_wavelengths": 1.62, "electronic_permittivity": 2.61, "refractive_index_at_589_nm": 1.63, "refractive_index_at_589_nm_by_polarisation": {"at 5° from a": 1.61, "along b": 1.63, "nearly perpendicular to the ab plane": 1.65}, "birefringence_at_long_wavelengths": 0.037, "birefringence_at_589_nm": 0.039, "abbe_number": 73, "onset_of_direct_absorption_at_1_per_μm_eV": 7.26, "onset_above_band_gap_eV": 0.91, "onset_of_direct_absorption_at_10_per_μm_eV": 7.64, "direct_absorption_at_589_nm_per_μm": 0, "efficiency_of_an_ideal_solar_cell_0.5_μm_thick_by_direct_absorption_percent": 0.0}, "ground_state": {"method": "r²SCAN", "program": "dft", "energy_above_hull_meV_per_atom": 28, "magnetic_order": "none"}, "notes_on_the_results": {"notes": ["Every transition is moved up by 1.23 eV, which makes the least direct gap 6.44 eV, as in HSE06. The band gap in HSE06 is 6.35 eV, and without phonons nothing is absorbed between the two.", "The transition across r²SCAN's least direct gap, at Γ, is forbidden or nearly so: its Kane energy 2|p|²/m is under 0.01 eV. The first transition at that point whose mean Kane energy is 1 eV or more lies 1.90 eV higher.", "Direct absorption that is under 1 per μm, but can still matter in a thick piece, begins at the least direct gap of 6.44 eV.", "Some polarisation reaches 1 per μm at 7.18 eV, and at 7.33 eV all of them do, a spread of 0.14 eV. The first polarisation lies along b and the last at 4° from c, 90° apart.", "Up to 13 eV, the mean ε₂, smoothed by 0.1 eV, has peaks of 0.59 at 7.8 eV, 1.9 at 9.3 eV and 3.8 at 11.6 eV."]}, "run_times": {"this_property": ["HSE06 single point with band energies (12 atoms, 30 k-points, bands at 5 k-points): 12 s on 16 vCPUs (Intel Xeon).", "r²SCAN single point with independent-particle optics (12 atoms, 96 k-points, 48-point k-mesh for the optics, 89 bands, k·p interpolation between the k-points): 25 s on 4 vCPUs (AMD EPYC).", "r²SCAN single point with independent-particle optics (12 atoms, 96 k-points, 1 k-point for the optics, 29 empty bands): 9 s on 4 vCPUs (AMD EPYC).", "Together these used 5.5 vCPU-minutes."]}}